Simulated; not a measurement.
{"series": "Core levels after adsorption of the disubstituted silanes, SiH2X2, on hydroxylated α-Al₂O₃(0001), with 15.3 bridging OH per nm²", "what_changes": "the group X", "about": "These values are gathered from the members' own records, and the series may have further members that aren't given here. A pair of members is compared in the methods that have both. The methods disagree on it if two put it in opposite orders, each by more than any stated margin, and it's otherwise too close to tell if one is within that margin. Signs are counted likewise. A percentage is null where the mean size is within the margin. Agreement between methods doesn't show that they're right.", "quantities": [{"quantity": "Si 2p3/2 binding energy from the clean face's vacuum level, in eV", "methods_and_checks": ["Plane-wave PAW DFT in VASP 6.6.1, as the difference of total energies with and without a core hole, corrected on a surface for the hole's periodic images. Each functional takes the same structure, which r²SCAN+rVV10 in our DFT code relaxed, mostly from a learned potential's proposal. Each element's binding energies are tied to one measured line, so the functionals' agreement on their size shows little, and it's their changes between members that test them. The runs have a frozen core, and on our test molecules r²SCAN's 2p shifts of Al, Si, P and S were on average 6 to 7% larger than all-electron PySCF's, by up to 0.6 eV, and some metals' were off by as large a share or more. A small shift whose initial- and final-state parts nearly cancel can be off by a larger one. A member with unlike atoms of an element gives the sort that its note names. Unless the quantity names an element, that atom can be of another element from one member to the next, as the one that binds comes first. Outside metals each face has its own zero, its vacuum level, so a change of binding energy between faces includes that of their potentials, and spectra wouldn't show it as it stands. Members can differ in their site and coverage, and their own records have the known errors."], "members": [{"member": "SiH2Cl2", "note": "2p3/2 of Si in SiH2Cl2, bonded to 2 H and 2 Cl, and to O of the surface; its sort is unchecked against measurements", "r²SCAN": 106.35, "HSE06": 106.41, "PBEsol": 106.19}, {"member": "SiH2I2", "note": "2p3/2 of Si in SiH2I2, bonded to 2 H and 2 I, and to O of the surface; its sort is unchecked against measurements", "r²SCAN": 105.9, "HSE06": 106.0, "PBEsol": 105.78}, {"member": "SiH2(NEt2)2", "note": "2p3/2 of Si in SiH2(NEt2)2 (which has no bond to the surface), bonded to 2 H and 2 N; its sort is unchecked against measurements", "r²SCAN": 105.34, "HSE06": 105.39, "PBEsol": 105.25}, {"member": "SiH2(NHtBu)2", "note": "2p3/2 of Si in SiH2(NHtBu)2 (which has no bond to the surface), bonded to 2 H and 2 N; its sort is unchecked against measurements", "r²SCAN": 105.53, "HSE06": 105.57, "PBEsol": 105.45}], "agreement": {"margin": 0.1, "all methods": {"on_each_member's_sign": {"agree": 4, "disagree": 0}, "on_each_pair's_order": {"agree": 6, "disagree": 0}}, "HSE06 against r²SCAN": {"on_each_member's_sign": {"agree": 4, "disagree": 0}, "on_each_pair's_order": {"agree": 6, "disagree": 0}, "mean_difference": 0.0625, "mean_absolute_difference_as_percent_of_the_mean_size": 0.1, "mean_absolute_difference_in_changes_between_members_as_percent_of_their_mean_size": 5.6}, "PBEsol against r²SCAN": {"on_each_member's_sign": {"agree": 4, "disagree": 0}, "on_each_pair's_order": {"agree": 6, "disagree": 0}, "mean_difference": -0.113, "mean_absolute_difference_as_percent_of_the_mean_size": 0.1, "mean_absolute_difference_in_changes_between_members_as_percent_of_their_mean_size": 7.9}}}, {"quantity": "shift of the named atom's line from the free molecule's, in eV", "methods_and_checks": ["Plane-wave PAW DFT in VASP 6.6.1, as the difference of total energies with and without a core hole, corrected on a surface for the hole's periodic images. Each functional takes the same structure, which r²SCAN+rVV10 in our DFT code relaxed, mostly from a learned potential's proposal. Each element's binding energies are tied to one measured line, so the functionals' agreement on their size shows little, and it's their changes between members that test them. The runs have a frozen core, and on our test molecules r²SCAN's 2p shifts of Al, Si, P and S were on average 6 to 7% larger than all-electron PySCF's, by up to 0.6 eV, and some metals' were off by as large a share or more. A small shift whose initial- and final-state parts nearly cancel can be off by a larger one. A member with unlike atoms of an element gives the sort that its note names. Unless the quantity names an element, that atom can be of another element from one member to the next, as the one that binds comes first. Outside metals each face has its own zero, its vacuum level, so a change of binding energy between faces includes that of their potentials, and spectra wouldn't show it as it stands. Members can differ in their site and coverage, and their own records have the known errors."], "members": [{"member": "SiH2Cl2", "note": "2p3/2 of Si in SiH2Cl2, bonded to 2 H and 2 Cl, and to O of the surface; counted from free SiH2Cl2's Si bonded to 2 H and 2 Cl; its sort is unchecked against measurements", "r²SCAN": -2.5, "HSE06": -2.47, "PBEsol": -2.54}, {"member": "SiH2I2", "note": "2p3/2 of Si in SiH2I2, bonded to 2 H and 2 I, and to O of the surface; counted from free SiH2I2's Si bonded to 2 H and 2 I; its sort is unchecked against measurements", "r²SCAN": -2.13, "HSE06": -2.08, "PBEsol": -2.18}, {"member": "SiH2(NEt2)2", "note": "2p3/2 of Si in SiH2(NEt2)2 (which has no bond to the surface), bonded to 2 H and 2 N; counted from free SiH2(NEt2)2's Si bonded to 2 H and 2 N; its sort is unchecked against measurements", "r²SCAN": -0.78, "HSE06": -0.77, "PBEsol": -0.81}, {"member": "SiH2(NHtBu)2", "note": "2p3/2 of Si in SiH2(NHtBu)2 (which has no bond to the surface), bonded to 2 H and 2 N; counted from free SiH2(NHtBu)2's Si bonded to 2 H and 2 N; its sort is unchecked against measurements", "r²SCAN": -0.74, "HSE06": -0.74, "PBEsol": -0.76}], "agreement": {"margin": 0.1, "all methods": {"on_each_member's_sign": {"agree": 4, "disagree": 0}, "on_each_pair's_order": {"agree": 5, "disagree": 0, "too_close_to_tell": 1}}, "HSE06 against r²SCAN": {"on_each_member's_sign": {"agree": 4, "disagree": 0}, "on_each_pair's_order": {"agree": 5, "disagree": 0, "too_close_to_tell": 1}, "mean_difference": 0.0225, "mean_absolute_difference_as_percent_of_the_mean_size": 1.5, "mean_absolute_difference_in_changes_between_members_as_percent_of_their_mean_size": 2.6}, "PBEsol against r²SCAN": {"on_each_member's_sign": {"agree": 4, "disagree": 0}, "on_each_pair's_order": {"agree": 5, "disagree": 0, "too_close_to_tell": 1}, "mean_difference": -0.035, "mean_absolute_difference_as_percent_of_the_mean_size": 2.3, "mean_absolute_difference_in_changes_between_members_as_percent_of_their_mean_size": 1.5}}}, {"quantity": "shift from the substrate's own line, of a surface atom that the species has changed, in eV", "methods_and_checks": ["Plane-wave PAW DFT in VASP 6.6.1, as the difference of total energies with and without a core hole, corrected on a surface for the hole's periodic images. Each functional takes the same structure, which r²SCAN+rVV10 in our DFT code relaxed, mostly from a learned potential's proposal. Each element's binding energies are tied to one measured line, so the functionals' agreement on their size shows little, and it's their changes between members that test them. The runs have a frozen core, and on our test molecules r²SCAN's 2p shifts of Al, Si, P and S were on average 6 to 7% larger than all-electron PySCF's, by up to 0.6 eV, and some metals' were off by as large a share or more. A small shift whose initial- and final-state parts nearly cancel can be off by a larger one. A member with unlike atoms of an element gives the sort that its note names. Unless the quantity names an element, that atom can be of another element from one member to the next, as the one that binds comes first. Outside metals each face has its own zero, its vacuum level, so a change of binding energy between faces includes that of their potentials, and spectra wouldn't show it as it stands. Members can differ in their site and coverage, and their own records have the known errors."], "members": [{"member": "SiH2Cl2", "note": "1s of surface O bonded to H and Al, and to Si of the species; its sort is unchecked against measurements", "r²SCAN": 2.82, "HSE06": 2.83, "PBEsol": 2.63}, {"member": "SiH2I2", "note": "1s of surface O bonded to H and Al, and to Si of the species; its sort is unchecked against measurements", "r²SCAN": 2.65, "HSE06": 2.66, "PBEsol": 2.47}], "agreement": {"margin": 0.1, "all methods": {"on_each_member's_sign": {"agree": 2, "disagree": 0}, "on_each_pair's_order": {"agree": 1, "disagree": 0}}, "HSE06 against r²SCAN": {"on_each_member's_sign": {"agree": 2, "disagree": 0}, "on_each_pair's_order": {"agree": 1, "disagree": 0}, "mean_difference": 0.01, "mean_absolute_difference_as_percent_of_the_mean_size": 0.4, "mean_absolute_difference_in_changes_between_members_as_percent_of_their_mean_size": 0.0}, "PBEsol against r²SCAN": {"on_each_member's_sign": {"agree": 2, "disagree": 0}, "on_each_pair's_order": {"agree": 1, "disagree": 0}, "mean_difference": -0.185, "mean_absolute_difference_as_percent_of_the_mean_size": 6.8, "mean_absolute_difference_in_changes_between_members_as_percent_of_their_mean_size": 5.9}}}, {"quantity": "N 1s binding energy from the clean face's vacuum level, in eV", "methods_and_checks": ["Plane-wave PAW DFT in VASP 6.6.1, as the difference of total energies with and without a core hole, corrected on a surface for the hole's periodic images. Each functional takes the same structure, which r²SCAN+rVV10 in our DFT code relaxed, mostly from a learned potential's proposal. Each element's binding energies are tied to one measured line, so the functionals' agreement on their size shows little, and it's their changes between members that test them. The runs have a frozen core, and on our test molecules r²SCAN's 2p shifts of Al, Si, P and S were on average 6 to 7% larger than all-electron PySCF's, by up to 0.6 eV, and some metals' were off by as large a share or more. A small shift whose initial- and final-state parts nearly cancel can be off by a larger one. A member with unlike atoms of an element gives the sort that its note names. Unless the quantity names an element, that atom can be of another element from one member to the next, as the one that binds comes first. Outside metals each face has its own zero, its vacuum level, so a change of binding energy between faces includes that of their potentials, and spectra wouldn't show it as it stands. Members can differ in their site and coverage, and their own records have the known errors."], "members": [{"member": "SiH2(NEt2)2", "note": "1s of N in SiH2(NEt2)2 (which has no bond to the surface), bonded to 2 C and Si; its sort is unchecked against measurements", "r²SCAN": 402.68, "HSE06": 402.71, "PBEsol": 402.8}, {"member": "SiH2(NHtBu)2", "note": "1s of N in SiH2(NHtBu)2 (which has no bond to the surface), bonded to H, C and Si; the mean of 1 at 402.44 and 1 at 402.89 in r²SCAN; its sort is unchecked against measurements", "r²SCAN": 402.66, "HSE06": 402.68, "PBEsol": 402.75}], "agreement": {"margin": 0.1, "all methods": {"on_each_member's_sign": {"agree": 2, "disagree": 0}, "on_each_pair's_order": {"agree": 0, "disagree": 0, "too_close_to_tell": 1}}, "HSE06 against r²SCAN": {"on_each_member's_sign": {"agree": 2, "disagree": 0}, "on_each_pair's_order": {"agree": 0, "disagree": 0, "too_close_to_tell": 1}, "mean_difference": 0.025, "mean_absolute_difference_as_percent_of_the_mean_size": 0.0, "mean_absolute_difference_in_changes_between_members_as_percent_of_their_mean_size": null}, "PBEsol against r²SCAN": {"on_each_member's_sign": {"agree": 2, "disagree": 0}, "on_each_pair's_order": {"agree": 0, "disagree": 0, "too_close_to_tell": 1}, "mean_difference": 0.105, "mean_absolute_difference_as_percent_of_the_mean_size": 0.0, "mean_absolute_difference_in_changes_between_members_as_percent_of_their_mean_size": null}}}, {"quantity": "C 1s binding energy from the clean face's vacuum level, in eV", "methods_and_checks": ["Plane-wave PAW DFT in VASP 6.6.1, as the difference of total energies with and without a core hole, corrected on a surface for the hole's periodic images. Each functional takes the same structure, which r²SCAN+rVV10 in our DFT code relaxed, mostly from a learned potential's proposal. Each element's binding energies are tied to one measured line, so the functionals' agreement on their size shows little, and it's their changes between members that test them. The runs have a frozen core, and on our test molecules r²SCAN's 2p shifts of Al, Si, P and S were on average 6 to 7% larger than all-electron PySCF's, by up to 0.6 eV, and some metals' were off by as large a share or more. A small shift whose initial- and final-state parts nearly cancel can be off by a larger one. A member with unlike atoms of an element gives the sort that its note names. Unless the quantity names an element, that atom can be of another element from one member to the next, as the one that binds comes first. Outside metals each face has its own zero, its vacuum level, so a change of binding energy between faces includes that of their potentials, and spectra wouldn't show it as it stands. Members can differ in their site and coverage, and their own records have the known errors."], "members": [{"member": "SiH2(NEt2)2", "note": "1s of C in SiH2(NEt2)2 (which has no bond to the surface), bonded to 2 H, N and C; its sort is unchecked against measurements", "r²SCAN": 290.08, "HSE06": 290.11, "PBEsol": 290.06}, {"member": "SiH2(NHtBu)2", "note": "1s of C in SiH2(NHtBu)2 (which has no bond to the surface), bonded to N and 3 C; its sort is unchecked against measurements", "r²SCAN": 290.63, "HSE06": 290.7, "PBEsol": 290.71}], "agreement": {"margin": 0.1, "all methods": {"on_each_member's_sign": {"agree": 2, "disagree": 0}, "on_each_pair's_order": {"agree": 1, "disagree": 0}}, "HSE06 against r²SCAN": {"on_each_member's_sign": {"agree": 2, "disagree": 0}, "on_each_pair's_order": {"agree": 1, "disagree": 0}, "mean_difference": 0.05, "mean_absolute_difference_as_percent_of_the_mean_size": 0.0, "mean_absolute_difference_in_changes_between_members_as_percent_of_their_mean_size": 7.3}, "PBEsol against r²SCAN": {"on_each_member's_sign": {"agree": 2, "disagree": 0}, "on_each_pair's_order": {"agree": 1, "disagree": 0}, "mean_difference": 0.03, "mean_absolute_difference_as_percent_of_the_mean_size": 0.0, "mean_absolute_difference_in_changes_between_members_as_percent_of_their_mean_size": 18.2}}}]}